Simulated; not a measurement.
{"film": "amorphous In–Ga–Zn oxide (In:Ga:Zn = 4:1:1)", "defect": "a doubly ionised oxygen vacancy", "series": "Oxygen vacancies in whole cells of amorphous In–Ga–Zn oxides, from film to film", "method": "Plane-wave PAW DFT in our DFT code, at the one k-point (¼, ¼, ¼) and at the film's own fixed lattice. r²SCAN found the structures, with the middle of a smooth cutoff at 330 eV in the searches and then at 540 eV. HSE06, DD-PBE0 and HISS are single points at those structures, at 510 eV. DD-PBE0 has 1/ε∞ = 0.257 of exact exchange, by the film's calculated ε∞, and HISS is a double range-separated hybrid. An even number of electrons was relaxed without spin, and then tested for a lower magnetic state in r²SCAN, but not in the hybrids. \"HSE06, relaxed\" has each structure converged again in HSE06. The search alone was at the k-point (½, ½, ½). A site is named by the metals about its O in the perfect film. A vacancy's site is the O's place that is left over when all O are matched to those by the least movement. The vacancy was relaxed at every O, and again with each near O halfway into it. Further starts came from a learned potential, which relaxed nine hard shakes at every O, and annealed the 16 lowest sites for 16 ps at up to 900 K. The neutral vacancy was relaxed at every O and about the lowest ionised forms, with metals drawn together, but had no anneal of its own, which may raise the level. A neutral form counts only if it keeps its electrons, though one that gives them to the conduction band may lie lower. A minimum or a hop wasn't kept if its atoms that move over 0.5 Å (16 or more, for a neutral form) form a chain across the cell, and so join their own images. A glass can relax for good when it's disturbed. So at low or limiting minima the defect was undone and the film relaxed, and any gain of over 0.05 eV was added back there, and at each minimum that is nearer to that film than to the first. That test can miss a gain, so a low site may still owe some of its depth to one. It can also find a gain that a form hadn't taken, which puts that form too high. A vacancy's O was put back in its own place and in other holes, 24 of them for the lowest sites. Hops between those minima were then tried in rounds, the likeliest to carry the flow first, by nudged elastic bands, and each saddle was converged and relaxed down both sides. It gets the lesser of their gains, and lies no lower than either. A converged elastic band also joins its own ends, at its top, and a low one that failed to was run longer, with twice the images. A band can step over a narrow saddle or a gain, or pass through a minimum or a hop that spans the cell, and so may join its ends too low. A minimum's chain across the cell was counted from the first film. But once the search had ended, up to two refused minima of charge +2 were tested further, if they lay over 0.05 eV under the lowest and had no chain as counted from a film that had relaxed for good. Each was kept if it stayed that low after more tests for a gain, and also after allowing for its change against plain vacancies in a cell four times as large. A gain that those tests found was also added back at any kept minimum that is nearer to its film than to every earlier one. The long-range barrier is the top of the lowest way that was found from a site to its own periodic image, over the cell's lowest site, without the zero-point energy. The diffusivity D is that of one defect in equilibrium on the whole periodic network, as the mean of three axes. The search aims at the lowest way in any direction, so D is often that of one channel, which repeats from cell to cell. Rates are from harmonic transition-state theory with quantum modes and no thermal expansion, times Skodje and Truhlar's tunnelling factor for a parabolic barrier. A prefactor is one saddle's rate divided by exp(−barrier/kT), so it includes the zero-point energy, which the barrier leaves out. Every method's rate has r²SCAN's prefactor, in which any other mode within 15 cm⁻¹ of zero counts as 15. The modes are the whole cell's, at the search's settings. A site's share of the time includes its vibrations' free energy, and a rate from the lowest site counts only for that site's share. Only the sites and saddles that matter most were converged at 540 eV, and have their own hybrids and modes. The rest keep the search's energies, moved as those moved on average, though a hybrid can reorder them by a few tenths of an eV. A linear fit of ours, of the hybrids' energies to interatomic distances, then picked any further minima of charge +2 that a hybrid might put under the lowest, and up to three of those were converged too. One was passed over if it lay in another relaxed film, or if its own or a neighbour's undoing showed a gain in r²SCAN, or by that fit one of over half its depth in a hybrid. No value is the fit's. It also picked saddles to converge, where their assumed heights made a hybrid's way across seem too low or too high. A step's free energy is never taken as lower than that of either end. Where unconverged minima more than halved D in that way, the weightiest were converged too. A missed hop would make D too low, and a missed deeper site too high. A real film also has rarer and deeper sites than one cell, and other defects that trap, so fewer defects should move more slowly there. A formation energy has the Fermi level at the same method's conduction edge, with the atoms at rest, counts O from ½O₂ and H from ½H₂, and has Kumagai and Oba's correction for a charge's images, as the mean over the cell's converged structures at that charge. The level is the Fermi level at which the lowest forms that were found at the two charges tie, wherever they lie in the cell. It's counted from that edge, so one in the gap is negative. D is the vacancy's, as the net flow of O that it carries, and not a tracer's. D at the edge is for the Fermi level at the conduction edge, if the ionised vacancy freely becomes the cell's lowest neutral one, which is assumed not to move. That one's hops would raise it, and a lower neutral form would lower it. It leaves out the charge +1, and the change in vibrations between those two. In, Ga and Zn count as bonded to O within 2.65, 2.35 and 2.5 Å, and to H within 2.45, 2.2 and 2.25. A bond to O is broken or made if it passes that by 0.15 Å on both sides. Each quantity is over those cells that have it. Without the gains that were added back, r²SCAN's mean barrier in the search would be 1.38 eV and not 1.31.", "film's_making": "The film is modelled by 7 cubic, periodic and stoichiometric cells of 174 atoms, with no surface and no hydrogen of their own. A learned potential cooled each from a melt, at 10 K/ps from 1,900 to 700 K, at no pressure. 1 more of this film's cells was dropped for beginning to crystallise. r²SCAN relaxed the cells to zero pressure, though a cube keeps a shear stress of about 1 GPa, and aged them: it put a vacancy (neutral, and +2) or a proton at each O, or a hydride beside each metal atom, relaxed, undid that and relaxed again, and kept any form that was over 0.04 eV lower with no O–O or metal–metal bond. A wider search can still find lower ones. A sputtered or ALD film isn't made so, and its structure may differ.", "known_errors": {"sites": "In six cells of different compositions, r²SCAN's search for the ionised vacancy went on with more starts at every O, about 65% more hops and a longer anneal at 1,000 K, which lowered the lowest site in two, by 0.05 and 0.15 eV (2 and 10% of the long-range barrier). None of those cells was of lowered density. A minimum that is nearer to several relaxed films than to the first takes the greatest of their gains, which may be too much. At the search's own sites every method takes r²SCAN's gain, which the lowest has in about a third of the cells. Some of a site's depth in a hybrid may be a gain of the film's that r²SCAN lacks. The remaining tests were of defects at single sites in such films. Forms in five compositions were relaxed again in cells eight times as large, in r²SCAN at the lower cutoff and with no new search. Some bare vacancies then gave their electrons to the band, and fell by 0.4 to 1.5 eV (30% of r²SCAN's gap or more), so the small cell can hold forms that a film wouldn't. They were all three neutral ones whose filled level lay within 0.3 eV of the conduction edge, three of 13 from there to 0.7, and seven of nine at +1 within 0.6, but none of 13 deeper forms. With electrons kept at the defect, 39 levels moved by 0.05 eV (root mean square; 4% of that gap), and 81 formation energies by 0.06, but 20 others, in which more than five atoms move over 0.5 Å, by 0.18 (15%). At the same structures, 16 r²SCAN levels differed in VASP by 0.04 eV, and 40 formation energies by 0.07 (root mean squares; 3 and 5% of the gap). From each method's conduction edge, 29 levels lay on average 0.57 eV higher in r²SCAN than in the RPA with G₀W₀'s edge, and 0.40 higher in HSE06 (19 and 14% of G₀W₀'s gap). DD-PBE0's and HISS's differed from the RPA's by 2 and 5% of it (root mean squares), though their gaps are 17% wider.", "diffusion": "An ionised vacancy's change fills much of so small a cell, so one cell's figures are rough. In six cells of different compositions, r²SCAN's search went on with more starts at every O, about 65% more hops and a longer anneal at 1,000 K. That found a lower way across in three, by 0.10 to 0.32 eV, and moved the barrier by 0.13 eV (root mean square; 9%) and D at 300 °C by 0.9 of a decade. In 12 cells the lowest site and the two weightiest saddles were converged again in a cell eight times as large, in r²SCAN at the lower cutoff and with no new search. The heights of 19 saddles moved by 0.27 eV (root mean square; 19% of the mean barrier), and by up to 0.8, while 5 didn't converge. None of those cells was of lowered density. A minimum that is nearer to several relaxed films than to the first takes the greatest of their gains, which may be too much. At the search's own sites every method takes r²SCAN's gain, which the lowest has in about a third of the cells. Some of a site's depth in a hybrid may be a gain of the film's that r²SCAN lacks. The remaining tests were of single hops in such films. At the full cutoff and with opposite finite differences, 12 hops' r²SCAN prefactors moved by 0.08 of a decade (root mean square; 20%), but the harmonic approximation itself wasn't tested. At the same structures, 31 r²SCAN barriers differed in VASP by 0.05 eV (root mean square; 6%). Against the RPA at the same structures, 36 barriers of defects with H were on average 12% lower in r²SCAN, and 7 to 8% in HSE06 and DD-PBE0, while HISS's scattered by 12%. For 24 of bare vacancies, the root mean square difference was 5% in HSE06 and DD-PBE0, 10% in r²SCAN and 14% in HISS."}, "lab_check": {"sites": "We found no measured thermodynamic level or formation energy of this defect in an amorphous film, so those and their trends with composition are unchecked. In crystalline ZnO, each method makes the vacancy deep, with no stable +1 charge, as is observed. Its filled level's depth there was 32% (1.0 eV) less than its absorption peak's energy in HSE06, which misses our bar of 0.8 eV, and 9 to 11% less in DD-PBE0 and HISS. With no bar set, 53 neutral vacancies' filled levels in amorphous InGaZnO₄ were compared with the mean optical depths of states in two sorts of transistor, which were put down to vacancies only by comparison with DFT. On average HSE06's were 17 and 31% too shallow, DD-PBE0's 36 and 13% too deep, and HISS's within 15%. HSE06's gap of amorphous InGaZnO₄ is 21% under measured ones, and DD-PBE0's and HISS's are 8 to 9% over.", "diffusion": "We found no measured barrier or rate that is known to be this defect's, so these values are unchecked. Models of films' anneals and transistors' drift that were built on like calculations have missed their tests against measurements."}, "density_g/cm³": 6.37, "cells": 7, "the level (+2/0) between a cell's lowest forms, from the conduction edge, in eV": {"cells": 7, "mean": {"HISS": 0.27}, "standard_deviation": {"HISS": 0.2}, "least": {"HISS": 0.08}, "most": {"HISS": 0.6}, "note": "In 1 of those cells it rests on a trap that is shallow in r²SCAN, and half or more of such forms ionised in a larger cell."}, "a cell's lowest formation energy at charge +2, with the Fermi level at the conduction edge, in eV": {"cells": 7, "mean": {"HISS": 2.26}, "most": {"HISS": 2.68}}, "a cell's lowest formation energy at charge 0, with the Fermi level at the conduction edge, in eV": {"cells": 7, "mean": {"HISS": 2.81}, "standard_deviation": {"HISS": 0.17}, "least": {"HISS": 2.49}, "most": {"HISS": 2.99}}, "the formation energy at charge +2 at the top of the lowest way of hops across a cell, with the Fermi level at the conduction edge, in eV": {"cells": 7, "mean": {"HISS": 3.89}, "standard_deviation": {"HISS": 0.25}, "least": {"HISS": 3.61}, "most": {"HISS": 4.19}}, "log10 of D, in cm²/s, at 100 °C": {"cells": 7, "mean": {"HISS": -22.4}, "standard_deviation": {"HISS": 2.7}}, "log10 of D, in cm²/s, at 200 °C": {"cells": 7, "mean": {"HISS": -17.9}, "standard_deviation": {"HISS": 2.2}}, "log10 of D, in cm²/s, at 300 °C": {"cells": 7, "standard_deviation": {"HISS": 1.9}}, "log10 of D, in cm²/s, at 400 °C": {"cells": 7, "mean": {"HISS": -12.9}, "standard_deviation": {"HISS": 1.7}}, "log10 of D at the edge, in cm²/s, at 100 °C": {"cells": 7, "mean": {"HISS": -22.4}, "standard_deviation": {"HISS": 2.7}}, "log10 of D at the edge, in cm²/s, at 200 °C": {"cells": 7, "mean": {"HISS": -17.9}, "standard_deviation": {"HISS": 2.2}}, "log10 of D at the edge, in cm²/s, at 300 °C": {"cells": 7, "standard_deviation": {"HISS": 1.9}}, "log10 of D at the edge, in cm²/s, at 400 °C": {"cells": 7, "mean": {"HISS": -12.9}, "standard_deviation": {"HISS": 1.7}}, "r²SCAN's_energy_at_charge_+2_after_a_plain_relaxation,_over_its_cell's_mean,_by_the_metals_about_the_O_eV": {"In2Zn": "-0.40, with a standard deviation of 0.48 over 29 sites", "In2Ga2": "-0.14, with a standard deviation of 0.71 over 18 sites", "In3": "-0.11, with a standard deviation of 0.59 over 88 sites", "In3Ga": "-0.09, with a standard deviation of 0.74 over 69 sites", "In2GaZn": "-0.09, with a standard deviation of 0.66 over 58 sites", "In2Zn2": "-0.08, with a standard deviation of 0.65 over 23 sites", "InGa2Zn": "-0.04, with a standard deviation of 0.50 over 11 sites", "In3Zn": "0.03, with a standard deviation of 0.63 over 111 sites", "In2Ga": "0.04, with a standard deviation of 0.65 over 92 sites", "In4": "0.12, with a standard deviation of 0.63 over 120 sites", "InGa2": "0.16, with a standard deviation of 0.70 over 14 sites", "InGaZn2": "0.17, with a standard deviation of 0.80 over 15 sites", "InGaZn": "0.30, with a standard deviation of 0.57 over 28 sites"}}